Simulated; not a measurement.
{"formula": "Zn2(PO4)(OH)", "space_group": "P-1", "property": "band gap's change with temperature", "method": {"name": "the non-adiabatic theory of Allen, Heine and Cardona, with r²SCAN's electrons and harmonic phonons from displaced atoms in a supercell, and a learned potential's thermal expansion", "program": "VASP 6.6.1, with our DFT code for the Born charges, the electronic permittivity and the expansion's effect on the gap; UPET 0.3.1 for the learned potentials; phonopy 4.13.0 to test the phonons; and our own scripts for the force constants, the longest polar waves, Fröhlich's estimate and the expansion", "known_error": "In our tests on tetrahedral group IV, III–V and II–VI semiconductors, 12 slopes near 300 K were typically 12% off measurement, mostly too gentle, and 15 zero-point shifts 40% off (most against the values in Miglio et al., arXiv:2011.12765), mostly too large in size, but other crystals may err far more: in LiH the method missed nearly all of the gap's measured fall from 0 to 300 K."}, "notes": ["Each shift, and each change of the cell, is from the static crystal, whose atoms are at rest. A band edge's shift is positive upward in energy. The edges' wave vectors are the ground state's, and a real or warm crystal may order its valleys otherwise. Excitons, spin–orbit coupling and the phonons' anharmonicity are left out.", "The thermal expansion is by the quasi-harmonic approximation to first order, in the learned potential PET-OMAD, on a structure that the potential relaxed and DFT didn't. Its strains are put on the cell that is given, and DFT gives their effect on the gap.", "Such potentials' expansions are typically 10 to 20% off measurement, and sometimes far more, and they often err on which axis expands more.", "The phonons were calculated in one supercell, of 72 atoms and with one wave vector for its electrons, and interpolated to a mesh of 16×14×12, with a correction for longer polar waves.", "A broadening of the levels by 20 meV leaves the polar phonons' part of the slope unsure by about 20%, and usually too steep.", "Fröhlich's binding, αħω, is what the field of the polar phonons alone would give a carrier at its band edge, and is only for comparison. Its mass is the square of the mean of √m over directions and over the edge's bands, a polar phonon's energy from the edge.", "A band edge's k is in the reciprocal vectors of the cell that is given.", "The gap at 300 K is the ground state's gap plus the shift, so it has that gap's error.", "The remaining notes are on the crystal's structure and ground state.", "The gap in r²SCAN is typically 20 to 30% too narrow, by our tests."], "caution": "Some of these results are doubtful; see the notes after them.", "structure": {"cell": {"a": 5.539, "b": 5.688, "c": 6.482, "alpha": 77.25, "beta": 77.39, "gamma": 87.05}, "sites": [["Zn", "2i", 0.0276, 0.2371, 0.3101], ["Zn", "2i", 0.3863, 0.7486, 0.0075], ["H", "2i", 0.433, 0.4037, 0.3235], ["P", "2i", 0.1634, 0.2512, 0.7753], ["O", "2i", 0.031, 0.7479, 0.0128], ["O", "2i", 0.0577, 0.1134, 0.6341], ["O", "2i", 0.2246, 0.5098, 0.6499], ["O", "2i", 0.36, 0.3876, 0.2039], ["O", "2i", 0.3997, 0.1208, 0.834]], "relaxed_in": "r²SCAN", "starting_structure": "a measured one from the Crystallography Open Database"}, "values": {"slope_at_300_K_meV_per_K": -0.89, "zero_point_shift_meV": -577, "shift_at_300_K_meV": -731, "change_from_0_to_300_K_meV": -154, "band_gap_at_300_K_in_r²SCAN_eV": 3.28, "by_vibrations_at_a_fixed_lattice": {"slope_at_300_K_meV_per_K": -0.83, "zero_point_shift_meV": -557, "shift_at_300_K_meV": -703}, "by_thermal_expansion": {"slope_at_300_K_meV_per_K": -0.06, "zero_point_shift_meV": -20, "shift_at_300_K_meV": -28}, "valence_edge_at_a_fixed_lattice": {"at": "a point near k = (0.38, 0, −0.36)", "slope_at_300_K_meV_per_K": 0.44, "zero_point_shift_meV": 349, "shift_at_300_K_meV": 426}, "conduction_edge_at_a_fixed_lattice": {"at": "Γ", "slope_at_300_K_meV_per_K": -0.39, "zero_point_shift_meV": -208, "shift_at_300_K_meV": -277}, "frohlich_coupling": {"hole": 6.9, "electron": 2.3}, "frohlich_binding_meV": {"hole": 404, "electron": 133}, "frohlich_mass_m_e": {"hole": 3.9, "electron": 0.43}, "mean_electronic_permittivity": 2.9, "mean_static_permittivity": 7.9, "mean_polar_phonon_meV": 58, "mean_phonon_meV": 72, "rms_displacement_along_one_axis_pm": {"H": {"0 K": 13.4, "300 K": 16.6}, "O": {"0 K": 5.7, "300 K": 9.6}, "P": {"0 K": 4.0, "300 K": 7.5}, "Zn": {"0 K": 4.5, "300 K": 9.6}}, "volume_change_in_a_learned_potential_percent": {"0 K": 0.62, "300 K": 0.9}, "axes_change_at_300_K_in_a_learned_potential_percent": {"a": 0.54, "b": 0.28, "c": 0.09}}, "ground_state": {"method": "r²SCAN", "program": "our DFT code", "energy_above_hull_meV_per_atom": 0, "band_gap_eV": 4.01, "magnetic_order": "none"}, "notes_on_the_results": {"notes": ["Relaxed again for the vibrations, in the same cell, the atoms move by up to 0.02 Å.", "A second learned potential, PET-MAD, gives its own expansion, likewise of a structure that it relaxed, which moves the gap by −20 meV at 0 K and −20 meV at 300 K, with a slope of −0.023 meV/K.", "Halving that mesh moves the shifts at 0 and 300 K by 24 and 14 meV, and the slope by 0.05 meV/K.", "A hole couples so strongly that it may well trap itself, which this theory leaves out.", "In VASP's runs for the vibrations, the gap between the wave vectors of the ground state's edges is 4.00 eV before any shift."]}, "run_times": {"this_property": ["Our DFT code, r²SCAN single point (18 atoms, 48 k-points): 6 s on 4 vCPUs (AMD EPYC).", "Our DFT code, r²SCAN single point, 7 runs (18 atoms, 216 k-points): 7 to 20 s each on 16 vCPUs, summing to 86 s.", "Our DFT code, r²SCAN DFPT permittivity and Born charges with their ground state (18 atoms, 48 k-points, further k-points of its own for the field's response): 19 s on 16 vCPUs (AMD EPYC).", "The learned potential PET-OMAD, relaxation, and quasi-harmonic phonons in supercells (18-atom unit cell): 2.7 min on 16 vCPUs (AMD EPYC).", "Our DFT code, r²SCAN single point with band energies, 7 runs (18 atoms, 48 k-points, bands at 90 k-points): 6 to 10 s each on 16 vCPUs (AMD EPYC), summing to 59 s.", "Our DFT code, r²SCAN single point with band energies (18 atoms, 48 k-points, bands at 1 k-point): 14 s on 4 vCPUs (Intel Xeon).", "The learned potential PET-MAD, relaxation, and quasi-harmonic phonons in supercells (18-atom unit cell): 3.8 min on 16 vCPUs (AMD EPYC)."]}}